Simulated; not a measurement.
{"formula": "ScIn2F6", "space_group": "P-1", "property": "optical response and colour of a metal", "method": {"name": "r²SCAN", "program": "dft", "known_error": "In our tests on 21 metals, its reflectance near 633 nm missed the measured one by 4 percentage points in the median, but by 19 to 28 in copper, TiN and AuAl₂, and in an earlier test by 38 in VN."}, "notes": ["The spectrum is that of independent particles, without local fields or spin–orbit coupling. The free electrons' damping isn't calculated, but taken as 0.1 eV. The transitions between bands are smeared by 0.1 eV, and their lifetimes, which would smooth peaks and dips, are left out.", "The lowest plasmon is taken as the first energy at which ε₁ rises through zero with an ε₂ under 2, or under 5 if that zero is sharp. The strongest peak of energy loss can lie far higher."], "caution": "Some of these results are doubtful; see the notes after them.", "values": {"unscreened_plasma_energy_of_free_electrons_eV": 2.93, "least_unscreened_plasma_energy_over_polarisations_eV": 0.26, "polarisation_of_plasmon_and_onset": "in the direction in which the crystal conducts best", "lowest_plasmon_eV": 3.07, "interband_onset_eV": 7.75, "width_of_clear_window_above_plasmon_eV": 4.68, "reflectance_percent": {"450 nm": 25, "550 nm": 37, "633 nm": 37, "650 nm": 37}, "permittivity_at_633_nm": {"ε1": 0.88, "ε2": 0.11}, "interband_ε2": {"0.5 eV": 0.0, "0.75 eV": 0.0, "1 eV": 0.0, "1.25 eV": 0.0, "1.5 eV": 0.0, "2 eV": 0.0, "3 eV": 0.27, "5 eV": 0.68}, "colour_CIELAB": {"L*": 67, "a*": -6, "b*": 15, "C*": 16}, "sunlight_absorbed_by_an_opaque_piece_percent": 66, "daylight_through_a_10_nm_film_percent": 88, "width_of_hyperbolic_range_eV": 2.51, "absorption_of_a_small_sphere_in_water_um2_per_um3": {"400 to 700 nm": 27, "700 to 1350 nm": 1.5}, "mean_interband_ε2_from_800_to_2500_nm": 0.0}, "structure": {"cell": {"a": 4.938, "b": 5.501, "c": 5.555, "alpha": 83.46, "beta": 77.93, "gamma": 71.95}, "sites": [["Sc", "1a", 0, 0, 0], ["In", "2i", 0.3278, 0.369, 0.3968], ["F", "2i", 0.2391, 0.1515, 0.1526], ["F", "2i", 0.2441, 0.6501, 0.0762], ["F", "2i", 0.271, 0.9822, 0.6639]], "relaxed_in": "r²SCAN", "starting_structure": "a calculated one from the Alexandria database"}, "ground_state": {"method": "r²SCAN", "program": "dft", "energy_above_hull_meV_per_atom": 57, "magnetic_order": "none"}, "notes_on_the_results": {"notes": ["A reflectance is a flat surface's at normal incidence, and the colour is that of its mirror reflection in daylight. They and ε are means over polarisations. The film is free-standing, and the sunlight is AM1.5G. The sphere is far smaller than the wavelength, and a value for a range is a mean over photon energy.", "The crystal is so anisotropic that the film is calculated from the whole tensor of ε, and not from its mean. The film's value is the daylight that passes through flat grains which are much wider than the wavelength, averaged over all their orientations, for unpolarised light that falls face on. A single crystal 10 nm thick would pass 63 to 98%, depending on its orientation. A film whose grains are far smaller than its thickness would pass 82%, by Bruggeman's effective medium. We haven't tested either model of the grains against a measured film, and grains of a size between them can give a value outside both.", "The free electrons' plasma energy is 2.93 eV (5.0 along a, 0.6 nearly perpendicular to the ac plane and 0.3 perpendicular to the ab plane). The plasmon is given for light polarised in the direction in which the crystal conducts best. With the transitions between bands, the lowest plasmon lies at 3.07 eV, where that polarisation's ε₁ rises through zero and ε₂, with the free electrons' part, is 0.54.", "Up to 8 eV, the mean ε₂ of the transitions between bands has local peaks of 2.8 at 6.0 eV and 2.4 at 7.3 eV. For light polarised in the direction in which the crystal conducts best, the ε₂ of the transitions between bands first reaches 1 at 7.75 eV. It stays under 1 from the plasmon up to 7.75 eV, which is a clear window of 4.68 eV.", "At 633 nm, by axis, ε is −4.0 + 0.34i along a, 3.1 + 0.00i at 27° from c and 3.6 + 0.00i at 28° from b. Depending on the polarisation, the reflectance runs from 8 to 94%, a contrast of 86 points.", "Between 0.5 and 5 eV, a small sphere of it in water absorbs with its most prominent peak at 2.04 eV, where its cross-section for each volume is 245 μm² per μm³ and ε is −3.5 + 0.30i for the polarisation that absorbs most. The sphere's plasmon needs ε₁ near −3.5 and a small ε₂.", "From 0.3 eV, the lowest energy that is looked at, to 2.81 eV the crystal is hyperbolic: ε₁ is negative for one polarisation and positive for another, and in both larger in size than ε₂. The loss matters least at 1.80 eV, where ε is −5.3 + 0.43i along a and 3.1 + 0.00i at 28° from c. Its upper end is set by the negative ε₁, and just beyond it ε is −0.38 + 0.40i at 3° from a.", "Its free electrons move almost only along one direction. Such a metal often opens a gap by a Peierls distortion, which needs a larger cell or less symmetry than the relaxation allows.", "The remaining notes are on the crystal's structure and ground state.", "The crystal's relaxation moved far from the starting structure.", "In our runs, under 1% of the halogen-rich crystals that began from a measured structure were metals without moments. So the real crystal may distort, split its valences or take moments, and have a gap, though HSE06 seldom opened one in such a metal's own structure."]}, "run_times": {"this_property": ["r²SCAN single point with independent-particle optics (9 atoms, 441 k-points, 88 bands, k·p interpolation between the k-points): 36 s on 16 vCPUs (AMD EPYC)."]}}